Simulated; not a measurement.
{"formula": "MgZnTeSe", "space_group": "R3m", "property": "spin–orbit splittings at the band edges", "method": {"name": "r²SCAN with spin–orbit coupling", "program": "dft", "known_error": "In our tests on 11 semiconductors with no atom heavier than tellurium, r²SCAN's split-off energies were typically 5% under the measured ones (in Carrier and Wei, arXiv:cond-mat/0403409), while its gaps are usually too narrow, and its spin splittings have had only one test against measurement (Sakano et al., arXiv:1205.3005)."}, "notes": ["The bands, and so the gap, were made self-consistent with spin–orbit coupling, with no atom moved.", "The remaining notes are on the crystal's structure and ground state.", "The gap in r²SCAN+rVV10 is typically 20 to 30% too narrow, by our tests.", "With spin–orbit coupling a gap in r²SCAN+rVV10 is usually too narrow, so it needn't be nearer the real one than the gap without."], "caution": "Some of these results are doubtful; see the notes after them.", "values": {"r²SCAN_gap_without_the_coupling_eV": 2.22, "r²SCAN_gap_with_the_coupling_eV": 1.97, "valence_top_at": "Γ", "conduction_bottom_at": "Γ", "valence_spin_splitting_meV": 0, "valence_spin_splitting_coefficient_α_eV_Å": "under 0.05", "conduction_spin_splitting_meV": 0, "conduction_spin_splitting_coefficient_α_eV_Å": 0.07}, "structure": {"cell": {"a": 4.262, "c": 20.82}, "sites": [["Mg", "3a", 0, 0, 0], ["Zn", "3a", 0, 0, 0.4881], ["Te", "3a", 0, 0, 0.8654], ["Se", "3a", 0, 0, 0.3701]], "relaxed_in": "r²SCAN+rVV10", "starting_structure": "a calculated one, made by putting other elements into a structure from the Materials Project or the Crystallography Open Database and relaxing it with the learned potential PET-OMat"}, "ground_state": {"method": "r²SCAN+rVV10", "program": "dft", "energy_above_hull_meV_per_atom": 38, "magnetic_order": "none"}, "notes_on_the_results": {"notes": ["Without the coupling, the valence edge at Γ has three levels within 417 meV. With it, the second pair of levels there lies 299 meV lower than the first, and the third 923 meV lower. The closest fit to one threefold level has a split-off energy of 685 meV. That doesn't count as a value, since levels so far apart may be unrelated, and fit by chance.", "Without the coupling, the conduction edge isn't a threefold level that lies clear of the other bands, so it gets no split-off energy.", "Spins at the valence edge: the band's two branches lie within 1 meV of each other. Near Γ they have no splitting that is linear in k, or one with a coefficient under 0.05 eV Å.", "Spins at the conduction edge: the band's two branches lie within 1 meV of each other. Near Γ they part by 2αk, with a linear coefficient α of 0.07 eV Å across [0 0 1] and next to nothing along it. The spins circle round the point at right angles to k, in Rashba's pattern. Their component along any one axis makes up at most 50% of their squared length, with each direction of k weighted by its splitting squared."]}, "run_times": {"this_property": ["r²SCAN single point, 2 runs (4 atoms): 2 s (108 k-points) and 6 s (392 k-points) on 4 vCPUs.", "r²SCAN single point with band energies, 2 runs (4 atoms, 108 k-points): 6 s (bands at 3 k-points) and 16 s (bands at 68 k-points) on 4 vCPUs (Intel Xeon).", "r²SCAN+SOC single point with band energies (4 atoms, 108 k-points, with a search for the band edges): 12 s on 16 vCPUs (AMD EPYC).", "Together these used 5.2 vCPU-minutes."]}}